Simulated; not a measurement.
{"formula": "UNp2O6", "space_group": "Immm", "property": "relaxed structure and formation energy", "method": {"name": "r²SCAN+U (U = 1 eV on uranium and 1 eV on Np)", "program": "dft", "known_error": "On 18 oxides and halides of Np and Pu in our tests, each left out of the fit of its elements' energies, it missed measured formation enthalpies by 0.04 eV per atom on average, but, partly against estimated enthalpies, it put some halides 0.05 to 0.27 too low."}, "notes": ["A learned potential took the relaxation's first steps, and DFT finished it. No distortion of lower symmetry was looked for, except any that an order of spins or orbitals brings, so the crystal may be unstable against one.", "The values with spin–orbit coupling rest on a further run, with no atom moved and the spins started along c. All the others leave it out.", "The hull is built from a list of measured and predicted phases of these elements, in the same method. Most of those were relaxed by a learned potential and then loosely by DFT, which in a few left the potential's cell as it was.", "The energies of the metals with a U, and of O₂, F₂ and Cl₂, each have a shift that is fitted to measured formation enthalpies.", "A label such as O1 counts that element's sites, in the structure's order.", "The formation energy is relative to uranium's fitted energy, Np's fitted energy and O₂'s fitted energy.", "Our list of phases has no other structure of this formula, so none was compared.", "The moments on uranium and neptunium are the spins alone, without the orbital moment, which opposes the spin and is usually as large or larger. The real moments on uranium and neptunium, and their order, may be quite different, or they may vanish.", "Uranium and neptunium have no stable isotopes, so this crystal is radioactive.", "The formation energy isn't corrected for spin–orbit coupling.", "In our tests on UO₂, CeO₂ and CeF₃, the gap in r²SCAN+U was about 1 to 3 eV too narrow (against the measured gaps in Chen and Kaltsoyannis, J. Phys. Chem. C 126, 11426, 2022; Lukens et al., Chemical Science, 2023; and Itoh et al., Journal of Luminescence, 2009).", "r²SCAN+U can choose the wrong magnetic order, or give one to a crystal that really has none."], "caution": "Some of these results are doubtful; see the notes after them.", "values": {"formation_energy_eV_per_atom": -3.671, "energy_above_hull_meV_per_atom": 3, "band_gap_eV": 0.66, "gap_is_direct": false, "least_direct_gap_eV": 0.74, "density_g_per_cm3": 11.04, "volume_Å3_per_atom": 13.51, "magnetic_order": "ferromagnetic", "kind_of_order_is_decided_in_this_method": true, "net_moment_μB_per_formula_unit": 8.0, "band_gap_with_spin_orbit_eV": 0.79, "dimensions_of_bonding": 3, "is_polar": false, "nearest_neighbours_Å": {"Np–O": 2.35, "U–O": 2.36}, "neighbours": {"U": "8 O (4 at 2.36 and 4 at 2.37 Å) [UO₈ cube]", "Np": "8 O (2 at 2.35 and 6 at 2.36 Å) [NpO₈ cube]", "O1": "2 Np at 2.36 Å and 2 U at 2.36 Å", "O2": "3 Np (1 at 2.35 and 2 at 2.36 Å) and 1 U at 2.37 Å"}, "shortest_distances_of_other_pairs_Å": {"U–Np": 3.85, "Np–Np": 3.85, "U–U": 3.86}, "lowest_mixture_of_other_formulas": [{"formula": "U3Np2O10", "space_group": "P-1", "share_of_atoms": 0.556, "formation_energy_eV_per_atom": -3.683, "structure_is_by_analogy": true}, {"formula": "NpO2", "space_group": "Fm-3m", "share_of_atoms": 0.444, "formation_energy_eV_per_atom": -3.662, "structure_is_from": "the Materials Project"}], "energy_above_that_mixture_meV_per_atom": 3}, "structure": {"cell": {"a": 3.86, "b": 5.448, "c": 11.562}, "sites": [["U", "2a", 0, 0, 0], ["Np", "4i", 0, 0, 0.3331], ["O", "4h", 0, 0.2492, 0.5], ["O", "8l", 0, 0.2503, 0.1672]], "relaxed_in": "r²SCAN+U (U = 1 eV on uranium and 1 eV on Np)", "before_relaxation": {"source": "a calculated one from the Alexandria database", "space_group": "Immm", "cell": {"a": 3.824, "b": 5.406, "c": 11.456}, "sites": [["U", "2a", 0, 0, 0], ["Np", "4i", 0, 0, 0.3329], ["O", "4h", 0, 0.255, 0.5], ["O", "8l", 0, 0.2474, 0.1643]]}}, "notes_on_the_results": {"notes": ["Through its 8 O, U shares edges with 2 U and 10 Np. Through its 8 O, Np shares edges with 5 U and 7 Np.", "The relaxed crystal is itself among the listed phases, one from Alexandria.", "An order of the f orbitals strains the crystal by up to 0.7% and shifts atoms by up to 0.05 Å, which is averaged out in the structure that is given. Before that averaging, U has 8 O (4 at 2.32 and 4 at 2.41 Å); Np has 8 O at 2.33 to 2.39 Å.", "Occupations of the f shells' natural orbitals, out of 1 for each spin, with U = 1 eV on Np and 1 eV on uranium: U, majority 0.97 × 2, 0.15, 0.09, 0.06, 0.05 × 2 and minority 0.13, 0.06, 0.05 × 2, 0.04 × 2, 0.03; Np, majority 0.99 × 3, 0.14, 0.10, 0.09, 0.08 and minority 0.13, 0.06, 0.05 × 2, 0.03 × 3. These 5f orbitals are found without spin–orbit coupling, which would mix them, so the real states are combinations of them.", "The electrons with a U may settle in several states, and this is the lowest that a search found in this cell. The orbitals with a U have less symmetry than the starting structure, and the atoms were free to follow.", "The band gap is indirect, from the zone-boundary point k = (0, 0, 1) to the zone-boundary point k = (0.5, 0.5, 0). Both edges of the gap belong to the majority spin. The least direct gap within one spin lies at Γ. Here k is in the reciprocal axes of the conventional cell.", "Spin–orbit coupling changes the gap by at most a third, and on average narrows the direct gaps by under a third of the least one, so the bands are taken not to be inverted by it."]}, "run_times": {"relaxation_and_ground_state": ["The learned potential PET-OMat, first guess at the structure, which DFT may not use (9 atoms): 8 s on 4 vCPUs (AMD EPYC).", "r²SCAN+U single point, 13 runs (9 atoms): from 30 s (45 k-points, spin-polarised, light settings) to 5.5 min (84 k-points, spin-polarised) on 4 vCPUs (Intel Xeon), summing to 25 min.", "r²SCAN+U single point, 17 runs (spin-polarised): from 70 s (18 atoms, 64 k-points, light settings) to 8.3 min (18 atoms, 160 k-points) on 16 vCPUs (Intel Xeon), summing to 51 min.", "r²SCAN+U search for the lowest filling of the orbitals, 3 runs (9 atoms, spin-polarised, light settings): from 2.7 min (36 k-points) to 8.0 min (32 k-points) on 4 vCPUs (Intel Xeon), summing to 15 min.", "r²SCAN+U relaxation, with its SCF unconverged, 5 runs (spin-polarised): from 1.7 min (9 atoms, 180 k-points) to 5.5 min (9 atoms, 360 k-points) on 16 vCPUs (Intel Xeon), summing to 17 min.", "r²SCAN+U relaxation, 5 runs (spin-polarised): from 3.4 min (9 atoms, 180 k-points, 5 steps) to 43 min (9 atoms, 320 k-points, 10 steps) on 16 vCPUs (Intel Xeon), summing to 88 min.", "r²SCAN+U relaxation, 2 runs (18 atoms, spin-polarised, 2 steps): 7.6 min (160 k-points) and 7.8 min (180 k-points) on 32 vCPUs (Intel Xeon).", "r²SCAN+U single point with band energies, 3 runs (9 atoms, 360 k-points, spin-polarised): from 54 s (bands at 36 k-points) to 1.9 min (bands at 516 k-points) on 16 vCPUs (Intel Xeon), summing to 4.2 min.", "r²SCAN+U single point with band energies (9 atoms, 112 k-points, bands at 19 k-points, spin-polarised): 86 s on 4 vCPUs (Intel Xeon).", "r²SCAN+U+SOC single point with band energies, 2 runs (9 atoms, 112 k-points): 13 min (bands at 19 k-points) and 13 min (with a search for the band edges over many further k-points) on 16 vCPUs (Intel Xeon).", "Together these used 61 vCPU-hours."]}}